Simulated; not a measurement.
{"formula": "TiFeRhAl", "space_group": "F-43m", "property": "lattice thermal conductivity", "of": {"temperature_K": 300}, "method": {"name": "the phonons' Boltzmann equation with three-phonon, four-phonon and isotope scattering, and wave-like tunnelling between branches, on forces from r²SCAN", "program": "The DFT code, phono3py 4.13 and FourPhonon 1.3, with our own scripts for the force constants", "known_error": "In our test of r²SCAN near 300 K on 44 crystals that are bonded in three dimensions, it lay typically 13% above single crystals' measured values and 50% above polycrystals', and one in ten was off by a factor of 2."}, "notes": ["The conductivity is a mean over directions, for the perfect lattice as it is at 0 K, whether or not that survives to this temperature.", "The force constants were fitted to the forces in 84 randomly displaced supercells, with Born charges found by perturbation theory with r²SCAN.", "The strongest bonds set the cubic forces' share, which says little of a loosely held atom.", "The carriers' medians are weighted by the heat that each mode carries, and that of the free path needn't be the product of the other two. These medians follow whichever modes still carry the heat, so more scattering can raise them.", "Branches are counted from the lowest at each wavevector.", "The phonons' mesh has 3,375 wavevectors, and a listed mode's share of the heat is that of all its equivalent wavevectors together. The modes nearest Γ also stand for the longer waves that the mesh misses, so their shares, and those of the lowest frequencies, depend on the mesh.", "The grains' walls are taken to scatter every phonon.", "The crystal is taken as perfectly ordered, and any mixing of its elements on one kind of site, as in a solid solution, would usually lower the conductivity, and greatly if their masses differ widely.", "Wavevectors q are in the reciprocal axes of the conventional cell.", "The remaining notes are on the crystal's structure and ground state.", "In an intermetallic compound, boride, carbide or silicide of a transition metal, the gap in r²SCAN can be too wide as well as too narrow."], "structure": {"cell": {"a": 5.924}, "sites": [["Ti", "4a", 0, 0, 0], ["Fe", "4c", 0.25, 0.25, 0.25], ["Rh", "4d", 0.75, 0.75, 0.75], ["Al", "4b", 0.5, 0.5, 0.5]], "relaxed_in": "r²SCAN", "starting_structure": "a calculated one from the Open Quantum Materials Database"}, "values": {"conductivity_W_per_m_K": 36, "isotopically_pure_conductivity_W_per_m_K": 39, "conductivity_in_100_nm_grains_W_per_m_K": 21, "frequency_below_which_heat_is_carried_in_100_nm_grains_cm-1": {"50%": 154, "90%": 279}, "percent_of_heat_by_the_lowest_three_branches_in_100_nm_grains": 70, "lattice_thermal_diffusivity_mm2_per_s": 13, "isochoric_heat_capacity_MJ_per_m3_K": 2.8, "heat_carriers": {"median_free_path_nm": 49, "median_speed_km_per_s": 3.5, "median_lifetime_ps": 17, "percent_of_heat_capacity_that_carries_half_the_heat": 3.6}, "frequency_below_which_heat_is_carried_cm-1": {"50%": 134, "90%": 256}, "percent_of_heat_by_frequency_cm-1": {"0 to 50": 12, "50 to 100": 21, "100 to 150": 27, "150 to 200": 20, "200 to 250": 9, "250 to 300": 8, "over 300": 4}, "percent_of_heat_by_branch": {"1": 25, "2": 25, "3": 30, "4": 3, "5": 4, "6": 2, "7 to 12": 11}, "modes_that_carry_the_most_heat": [{"branch": 3, "at": "q = (1/15, 1/15, 1/15)", "equivalent_wavevectors": 8, "frequency_cm-1": 47, "speed_km_per_s": 7.1, "lifetime_ps": 86, "percent_of_heat": 4.0}, {"branch": 3, "at": "q = (2/15, 0, 0)", "equivalent_wavevectors": 6, "frequency_cm-1": 54, "speed_km_per_s": 7.0, "lifetime_ps": 70, "percent_of_heat": 2.3}, {"branch": 3, "at": "q = (1/5, 1/15, 1/15)", "equivalent_wavevectors": 24, "frequency_cm-1": 88, "speed_km_per_s": 6.6, "lifetime_ps": 25, "percent_of_heat": 2.2}, {"branch": 1, "at": "q = (1/15, 1/15, 1/15)", "equivalent_wavevectors": 8, "frequency_cm-1": 27, "speed_km_per_s": 4.2, "lifetime_ps": 110, "percent_of_heat": 1.8}, {"branch": 2, "at": "q = (1/15, 1/15, 1/15)", "equivalent_wavevectors": 8, "frequency_cm-1": 27, "speed_km_per_s": 4.2, "lifetime_ps": 110, "percent_of_heat": 1.8}, {"branch": 3, "at": "q = (2/15, 2/15, 0)", "equivalent_wavevectors": 12, "frequency_cm-1": 76, "speed_km_per_s": 6.8, "lifetime_ps": 34, "percent_of_heat": 1.7}, {"branch": 3, "at": "q = (1/3, 1/5, 1/15)", "equivalent_wavevectors": 48, "frequency_cm-1": 146, "speed_km_per_s": 5.2, "lifetime_ps": 16, "percent_of_heat": 1.5}, {"branch": 1, "at": "q = (1/5, 1/15, 1/15)", "equivalent_wavevectors": 24, "frequency_cm-1": 51, "speed_km_per_s": 4.0, "lifetime_ps": 45, "percent_of_heat": 1.5}], "heat_capacity_weighted_anharmonic_linewidth_percent_of_frequency": 0.22, "cubic_forces_at_classical_thermal_displacements_percent_of_harmonic": 9, "four_phonon_percent_of_heat_carrying_phonons_scattering": 4, "tunnelling_percent_of_conductivity": 0}, "ground_state": {"method": "r²SCAN", "program": "dft", "energy_above_hull_meV_per_atom": 0, "magnetic_order": "none"}, "notes_on_the_results": {"notes": ["The conductivity would be 5% higher without four-phonon scattering, and 3% lower in the relaxation-time approximation.", "Our own correction for the longest sound waves, which phono3py's mesh samples poorly, gives 6% of the conductivity.", "By the fitted force constants, the lowest optical mode at Γ is 260 cm⁻¹, with 51% of its kinetic energy on Rh and 41% on Fe; and the lowest mode of the waves that double the cell, at L, is 155 cm⁻¹, moving the atoms mostly across the wavevector, with 78% of its kinetic energy on Rh and 17% on Ti. A mode can be low because its atoms are heavy, so these shares needn't show which atom is held most loosely.", "A separate calculation of its harmonic spectrum, by frozen waves, found no imaginary mode at its own wavevectors."]}, "run_times": {"this_property": ["Drawing of randomly displaced supercells: 1 s on 4 vCPUs (Intel Xeon).", "r²SCAN single point, 86 runs: from 11 s (16 atoms, 96 k-points) to 50 s (32 atoms, 120 k-points) on 16 vCPUs (AMD EPYC), summing to 29 min.", "r²SCAN single point, 2 runs (16 atoms, 90 k-points): 28 to 29 s each on 4 vCPUs (AMD EPYC).", "r²SCAN DFPT permittivity and Born charges with their ground state (4 atoms, 9×9×9 k-mesh, 14×14×14 k-mesh for the density and further k-points of its own for the field's response): 60 s on 4 vCPUs (AMD EPYC).", "phono3py and FourPhonon, phonon Boltzmann transport with three-phonon scattering and randomly sampled four-phonon processes, after a fit of force constants to given forces (4 atoms, 3,375 three-phonon q-points): 84 s on 16 vCPUs (AMD EPYC).", "Together these used 8.2 vCPU-hours."]}}